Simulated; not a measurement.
{"formula": "VCrB4", "space_group": "Immm", "property": "relaxed structure and formation energy", "method": {"name": "r²SCAN", "program": "dft", "known_error": "On magnetic metals in our tests, it missed measured formation enthalpies by 0.08 eV per atom and volumes by 2% on average. Its competing phases and elements may have used any of our builds. Put on one zero, their energies agreed within 0.13 meV per atom in nine of ten, but about one magnetic run in fifty ended in another state."}, "notes": ["A learned potential took the relaxation's first steps, and DFT finished it. No distortion of lower symmetry was looked for, except any that an order of spins or orbitals brings, so the crystal may be unstable against one.", "The hull is built from a list of measured and predicted phases of these elements, in the same method. Most of those were relaxed by a learned potential and then loosely by DFT, which in a few left the potential's cell as it was.", "In our tests the cohesive energies of 22 transition metals missed by 0.4 eV per atom on average, and a compound carries its elements' errors in proportion.", "The states at the Fermi level are averaged over about 0.1 eV.", "The formation energy is relative to bcc V, antiferromagnetic bcc Cr and α-rhombohedral B.", "r²SCAN puts the magnetic metals Cr, Fe and Co too low in energy beside many of their compounds, so one that has been made can seem unstable, most of all where that element is among its competing phases. In our tests, the formation energies of CoSb, Co₂P, Zr₂Co, HfCo₂, FeGe, FeSi and Cr₃Si lay about 0.1 to 0.2 eV per atom above measured ones, but those of Pt's alloys with Cr or Fe (CrPt₃, FePt, FePt₃ and Fe₃Pt) lay about as far below.", "r²SCAN can give a metal moments that are too large, or that the real one lacks, and can choose the wrong order."], "caution": "Some of these results are doubtful; see the notes after them.", "values": {"formation_energy_eV_per_atom": -0.545, "energy_above_hull_meV_per_atom": 18, "cohesive_energy_eV_per_atom": 6.03, "band_gap_eV": 0.0, "states_at_fermi_level_per_eV_per_atom": 0.4, "unenhanced_sommerfeld_coefficient_mJ_per_K2_per_mol_of_atoms": 0.95, "density_g_per_cm3": 5.14, "volume_Å3_per_atom": 7.87, "magnetic_order": "antiferromagnetic", "kind_of_order_is_decided_in_this_method": false, "net_moment_μB_per_formula_unit": 0.0, "dimensions_of_bonding": 3, "is_polar": false, "nearest_neighbours_Å": {"B–B": 1.71, "Cr–B": 2.31, "V–B": 2.31}, "neighbours": {"V": "12 B at 2.31 Å, 6 Cr (4 at 2.96 and 2 at 3.11 Å) and 2 V at 2.97 Å", "Cr": "12 B at 2.31 Å, 6 V (4 at 2.96 and 2 at 3.11 Å) and 2 Cr at 2.97 Å", "B": "3 B at 1.71 Å, 3 V at 2.31 Å and 3 Cr at 2.31 Å"}, "lowest_mixture_of_other_formulas": [{"formula": "CrB2", "space_group": "P6/mmm", "share_of_atoms": 0.5, "formation_energy_eV_per_atom": -0.351, "structure_is_from": "the Materials Project"}, {"formula": "VB2", "space_group": "P6/mmm", "share_of_atoms": 0.5, "formation_energy_eV_per_atom": -0.774, "structure_is_from": "the Materials Project"}], "energy_above_that_mixture_meV_per_atom": 18}, "structure": {"cell": {"a": 2.969, "b": 5.124, "c": 6.21}, "sites": [["V", "2a", 0, 0, 0], ["Cr", "2c", 0.5, 0.5, 0], ["B", "8l", 0, 0.3334, 0.2496]], "relaxed_in": "r²SCAN", "before_relaxation": {"source": "a calculated one from the Open Quantum Materials Database", "space_group": "Immm", "cell": {"a": 2.987, "b": 5.158, "c": 5.96}, "sites": [["V", "2a", 0, 0, 0], ["Cr", "2c", 0.5, 0.5, 0], ["B", "8l", 0, 0.3331, 0.2508]]}}, "notes_on_the_results": {"notes": ["Another structure of this formula, one from the Materials Project in space group P6/mmm, lies 18 meV per atom below the crystal. That structure has a formation energy of −0.562 eV per atom and 7.9 Å³ per atom, and is listed with 6 atoms in its primitive cell. On its own mesh of k-points, that structure's gap is zero in r²SCAN.", "The magnetic order is undecided, since the lowest states are too close to rank with confidence."]}, "run_times": {"relaxation_and_ground_state": ["The learned potential PET-OMat, first guess at the structure, which DFT may not use (6 atoms): 8 s on 4 vCPUs (AMD EPYC).", "r²SCAN single point, 4 runs (6 atoms, spin-polarised): from 15 s (256 k-points) to 1.7 min (1,152 k-points, light settings) on 4 vCPUs (AMD EPYC), summing to 4.2 min.", "r²SCAN relaxation, 4 runs (spin-polarised): from 10 s (6 atoms, 1,029 k-points, 7 steps) to 29 s (12 atoms, 384 k-points, 14 steps) on 16 vCPUs (AMD EPYC), summing to 82 s.", "r²SCAN single point, 5 runs (6 atoms, light settings): from 8 s (1,215 k-points) to 13 s (1,280 k-points, spin-polarised) on 4 vCPUs (AMD EPYC), summing to 58 s.", "r²SCAN single point, 14 runs (spin-polarised): from 7 s (12 atoms, 576 k-points, light settings) to 30 s (24 atoms, 288 k-points, light settings) on 16 vCPUs (AMD EPYC), summing to 3.1 min.", "r²SCAN single point with band energies (12 atoms, 1,152 k-points, bands at 390 k-points, spin-polarised): 18 s on 16 vCPUs (AMD EPYC).", "Together these used 98 vCPU-minutes."]}}